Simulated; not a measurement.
{"step": "Pt(CH3)2(CO)2* → Pt(CH2)(CH3)(CO)2* + H*", "face": "PtSi(011)", "about": "Part of a network of reactions for the thermal atomic layer deposition of PtSi on itself. The slab was cut from the crystal at rev-vdW-DF2's lattice (a = 5.657, b = 3.626, c = 5.967 Å), and is 8.2 Å thick, with its lowest 50% of atoms held and Si outermost. In rev-vdW-DF2 it had the lowest surface energy of 37 endings of 9 low-index faces that aren't polar, each in its smallest cell, at chemical potentials midway between those of the film's equilibria with its two neighbouring solids. In rev-vdW-DF2's tests of this slab with Cl, CO and an adatom, a finer k-mesh than the energies' moved an energy of adsorption by up to 0.02 eV (1.4%), and more held layers by 0.11 eV (9.7%), where the percentages are of those energies' mean size.", "method": "Plane-wave PAW DFT in our DFT code. rev-vdW-DF2 made the structures and vibrations, from starts that learned potentials proposed, and r²SCAN+rVV10, optB88-vdW and RPBE are single points on those structures. optB88-vdW is close kin to rev-vdW-DF2, so their agreement shows little, and RPBE has no dispersion, so it binds large fragments too weakly. A star marks what is adsorbed. Each fragment is alone in its cell on a clean face, where a film that grows is crowded and rough. Energies are electronic, with no zero-point energy unless they say so. The slab is Pt48Si48, with its lowest 48 atoms held, in a cell of 1.58 nm² by 25 Å, with a dipole correction. Its k-mesh is 2×2 shifted for structures and 2×2 shifted for energies, which are extrapolated from a Gaussian smearing of 0.2 eV. Each energy had a search for lower electronic states. rev-vdW-DF2's also tested for a magnet, and the other methods have spin only where it found one. Wavenumbers are with the slab held still, so by the reduced mass the stretch of a bond to one of its atoms is too low, by up to about half where that atom is much the lighter. Reactants and products are each at their lowest found, and apart, from runs that aren't among those timed here. For a metal complex that any cycle doses, a whole silane, H2, O2, O3 and N2O, that is only among the forms in which it lands from the gas. Free molecules and solids were relaxed in rev-vdW-DF2 too, in cells and meshes of their own, and each method has one cutoff for them and the slab. Atoms count as bonded within 1.22 times the sum of their covalent radii plus 0.1 Å, and hollows of different stacking aren't told apart.", "search": "The learned potential PET-MAD began 18 scans and 40 guesses with the bonds half made, and refined the lowest, which it also tried at 24 other places. Another learned potential climbed from 32 copies of the lowest tops. DFT tried 3 of the lowest paths, and a lower one may exist. Moves between sites and conformers are taken to be faster than the step. One calculator jumped between all these structures, which is the likely cause of any warning on its trajectory's energy.", "known_errors": ["Against 15 barriers of small molecules on Ru, Rh, Ir and NiAl, derived from measurements (three are those of functionals that match molecular beams, one of them RPBE), the mean absolute error was 0.41 eV (46% of the mean size) in rev-vdW-DF2, 0.50 (55%) in r²SCAN+rVV10, 0.35 (39%) in optB88-vdW and 0.16 (18%) in RPBE. On average rev-vdW-DF2 put the 7 from the gas 0.56 eV (77%) too low, the 5 splittings on the surface 0.29 eV (31%) too low and the 3 recombinations 0.28 eV (22%) too high. In rev-vdW-DF2, 29 differences between them of over 0.2 eV (0.87 on average) were 58% off, and 86% had the right sign. So rev-vdW-DF2 missed our pass mark (0.2 eV and 25%, with differences under 50% off and 85% right in sign). RPBE met it. Trends between faces are barely tested. No measured case had a halogen, a precursor or a large ligand, or was on Mo or a silicide.", "In all 26 whole reactions that were checked against tabulated enthalpies (of metal halides, carbonyls and RuO₄), all four methods put the way from the gaseous precursor to the film too far uphill, by a mean 1.6 to 1.9 eV a molecule (47% to 57% of the mean size). Their spread doesn't show this error, and how it's shared among the steps is unknown.", "A random 162 steps were searched again on PET-MAD alone, about three times as hard and from another seed. In rev-vdW-DF2 its top was over 0.1 eV lower (about 14% of a typical barrier) in 24, and that much higher in 11. Only 10 of the lower ones were converged saddles that lead to the products, and those were at most 0.5 eV lower.", "As a test of the program alone, VASP made r²SCAN+rVV10 single points on the same structures for 1099 steps of smaller fragments without spin. Its barriers differed from our DFT code's by a mean 0.004 eV (0.6% of their mean size), and by at most 0.03."], "outcome": "The top is a saddle that was converged on DFT's forces, with a negative curvature along its mode. DFT relaxations from its two sides gave the structures before and after it. Those could stop at 0.05 eV/Å, so either may be a shelf and no true minimum.", "top_above_the_reactants_eV": {"rev-vdW-DF2": 0.66, "r²SCAN+rVV10": 0.6, "optB88-vdW": 0.75, "RPBE": 0.82, "range": "0.22 eV, 31% of their mean size (0.15 eV without RPBE)"}, "top_above_the_free_molecule_eV": {"rev-vdW-DF2": -0.69, "r²SCAN+rVV10": -1.03, "optB88-vdW": -0.68, "RPBE": 0.62, "range": "1.65 eV, 219% of their mean size (0.35 eV without RPBE)", "signs": "differ, but only by RPBE's"}, "reaction_energy_eV": {"rev-vdW-DF2": -0.87, "r²SCAN+rVV10": -1.11, "optB88-vdW": -0.81, "RPBE": -0.79, "range": "0.32 eV, 36% of their mean size (0.30 eV without RPBE)", "signs": "agree"}, "rates": {"about": "By transition-state theory, at kT/h over the highest in free energy of the top and the two sides, with no tunnelling, diffusion or count of equivalent paths. Where two fragments meet, a constant is per site, and is to be multiplied by both coverages. The adsorbate's atoms vibrate harmonically on a rigid slab, with imaginary modes and those under 50 cm⁻¹ raised to that, which understates the entropy of what is loosely bound.", "°C": [200, 300, 400], "forward": {"rev-vdW-DF2_zero_point_change_to_the_top_eV": -0.09, "rev-vdW-DF2_prefactor_over_the_top_at_300_°C_per_s": "9.6e+11", "log10_rate_constant_per_s": {"rev-vdW-DF2": [6.0, 7.0, 7.8], "r²SCAN+rVV10": [6.5, 7.5, 8.2], "optB88-vdW": [5.0, 6.2, 7.1], "RPBE": [4.2, 5.6, 6.6], "range": [2.3, 1.9, 1.6], "range_without_RPBE": [1.5, 1.3, 1.1]}}, "backward": {"rev-vdW-DF2_zero_point_change_to_the_top_eV": -0.03, "rev-vdW-DF2_prefactor_over_the_top_at_300_°C_per_s": "2.5e+12", "log10_rate_constant_per_s": {"rev-vdW-DF2": [-3.5, -0.7, 1.2], "r²SCAN+rVV10": [-5.5, -2.4, -0.2], "optB88-vdW": [-3.8, -1.0, 1.0], "RPBE": [-4.4, -1.5, 0.6], "range": [2.0, 1.7, 1.4], "range_without_RPBE": [2.0, 1.7, 1.4]}}, "from_the_gas": {"about": "Of an ideal gas that is trapped at every collision, and then either leaves or takes this step, on 15 sites a nm².", "collisions_per_site_and_s_at_10_Pa": [4800.0, 4400.0, 4000.0], "log10_chance_per_collision": {"rev-vdW-DF2": [0.0, -0.1, -0.5], "r²SCAN+rVV10": [0.0, 0.0, 0.0], "optB88-vdW": [0.0, -0.1, -0.5], "RPBE": [-12.0, -10.9, -10.0], "range": [12.0, 10.9, 10.0], "range_without_RPBE": [0.0, 0.1, 0.5]}}}, "in_rev-vdW-DF2": {"apart": {"Pt(CH3)2(CO)2*": "Pt to 1 Si; C to 1 Si", "Pt(CH2)(CH3)(CO)2*": "Pt to 1 Pt and 1 Si; C to 1 Si", "H*": "H to 1 Si"}, "along_the_path": {"before": {"eV_against_the_top_on_the_structures_mesh": -0.34, "parting_C2–H4_Å": 1.16, "bonded": "Pt to 1 Pt and 1 Si; C to 1 Si (×2)"}, "top": {"eV_against_the_top_on_the_structures_mesh": 0.0, "parting_C2–H4_Å": 1.61, "bonded": "Pt to 1 Pt and 1 Si; C to 1 Si (×2)"}, "after": {"eV_against_the_top_on_the_structures_mesh": -0.42, "parting_C2–H4_Å": 2.51, "bonded": "Pt to 1 Pt and 1 Si; C to 1 Si (×2)"}}, "at_the_top": {"bonds_to_the_slab_Å": {"Pt1–Si(s)": [2.87], "Pt1–Pt(s)": [3.07], "C2–Si(s)": [1.89], "C10–Si(s)": [2.02]}, "own_bonds_Å": {"Pt1–C2": 2.2, "Pt1–H4": 1.62, "Pt1–C6": 2.16, "Pt1–C10": 2.14, "C10–O11": 1.19, "Pt1–C12": 1.9, "C12–O13": 1.15}, "bader_charge_e": -1.1, "bader_charges_e": {"Pt1": 0.39, "C2": -0.82, "C6": -0.15, "C10": 0.44, "O11": -1.06, "C12": 1.02, "O13": -1.09}, "work_function_eV": {"clean": 5.07, "with_it": 5.0}, "d_band_centre_of_the_bonded_atoms_when_clean_eV": -3.52, "largest_move_of_a_slab_atom_Å": 0.08, "wavenumbers_cm-1": "871i 34 37 51 66 73 88 130 144 153 215 247 301 407 426 453 460 465 492 508 557 567 702 761 794 1010 1025 1169 1351 1397 1412 1722 2007 2034 2940 2984 3036 3038 3056", "structure_Å": "Pt1 0.00 0.00 2.09; C2 -2.17 0.24 1.85; H3 -2.79 -0.54 2.31; H4 -1.21 0.29 3.13; H5 -2.59 1.23 2.05; C6 -0.33 -2.10 2.47; H7 0.26 -2.71 1.77; H8 -1.40 -2.33 2.32; H9 -0.05 -2.33 3.50; C10 0.40 2.10 1.91; O11 0.58 2.92 2.75; C12 1.81 -0.30 2.56; O13 2.88 -0.54 2.92; Pt(s) 0.29 0.16 -0.96; Si(s) -1.96 -0.04 -0.01; Si(s) 0.48 2.48 -0.07"}}, "doubts": ["Some of these results are doubtful; see the notes after them."], "notes_on_the_results": {"doubts": ["On PET-MAD the molecule broke as it landed in 23 of 112 tries, so it probably also has a faster way to split than this one."]}, "run_times": ["a search for a fragment's poses with the learned potential PET-MAD (109 atoms): 2,418 s on 16 vCPUs (Intel Xeon).", "a search for a step's saddles with the learned potential PET-MAD (109 atoms): 921 s on 16 vCPUs (AMD EPYC).", "rev-vdW-DF2 search for a saddle and its ends in our DFT code, with the learned potential PET-MAD choosing the steps, 2 runs (109 atoms): 654 to 1,054 s each on 16 vCPUs (AMD EPYC, Intel Xeon).", "rev-vdW-DF2 relaxation of a slab in our DFT code (96 atoms): 43 s on 16 vCPUs (AMD EPYC).", "rev-vdW-DF2 single point on a slab in our DFT code, with a search for lower electronic states, 3 runs (96 to 109 atoms): 25 to 295 s each on 16 vCPUs (AMD EPYC).", "r²SCAN+rVV10 single point on a slab in our DFT code, with a search for lower electronic states, 2 runs (96 to 109 atoms): 137 to 366 s each on 16 vCPUs (AMD EPYC, Intel Xeon).", "optB88-vdW single point on a slab in our DFT code, with a search for lower electronic states, 2 runs (96 to 109 atoms): 42 to 47 s each on 16 vCPUs (AMD EPYC).", "RPBE single point on a slab in our DFT code, with a search for lower electronic states, 2 runs (96 to 109 atoms): 25 to 122 s each on 16 vCPUs (AMD EPYC, Intel Xeon).", "searches for saddles and their ends with a learned potential, and not DFT (109 atoms): 28 s on one shared H100.", "rev-vdW-DF2 force constants of an adsorbate by finite differences in our DFT code, 3 runs (109 atoms): 601 to 926 s each on 16 vCPUs (AMD EPYC, Intel Xeon)."]}